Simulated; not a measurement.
{"material": "Cd(0001) on TaN-ended TaN(0001) (ε-TaN structure)", "family": "metal films on conducting carbides and nitrides", "design": {"metal": "Cd(0001)", "substrate": "epsilon-TaN(0001):TaN"}, "interface": "Cd(0001) on TaN-ended TaN(0001) (ε-TaN structure)", "metal_structure": "hcp", "model": "A clean film on a clean face, at 0 K. It is strained to a common cell with at least six of its atoms to a layer, and never to a smaller one or a multiple of that, even where the two lattices match, so it usually meets the face at many different sites. The work of adhesion is the work to part them, or twice the metal's surface energy if that is less. The contact angle follows from it by the Young–Dupré equation.", "method": "r²SCAN+rVV10 with PAW at 450 eV, in the DFT code. The learned potential PET-MAD searched for the face's reconstruction and the film's placing, and DFT relaxed the lowest that it found, with the ceramic's lower half held and the film's outer layers rigid. There is no dipole correction. Each material's crystal and surface energy, and an insulator's band edges, were calculated once beforehand, and aren't among this design's timed runs.", "check_against_measurements": {"summary": "The work of adhesion was compared with published wetting, mostly read at second hand (Samsonov 1980, Xiao 1996, Nicholas 1998, Frage 2002, and others). Nearly all is of liquid drops, whose works were divided by 0.78, the median ratio of the liquids' measured tensions to the calculated surface energies. Only six pairs on these crystals were scored, too few for a verdict. Changes between Ag, Cu, Co and Ni on TiN were 0.89 J/m² off, against 1.68 for predicting none. The one change of substrate was 2.7 J/m² off, against a single doubtful angle for Co on ZrN, so the least change is supported only for a change of metal. On TiN and TiC, Ag, Cu, Co and Sn came out 0.5 to 1.2 J/m² too high. Pairs that reacted in the laboratory or were disputed were left out, though some are allowed here, such as Co on TiC. The angle was not scored, and the height is unchecked. Those six are all on the rock salt structure. Two that were found later, Cu on Mo₂C and Ag on Ti₂SnC, were missed by 0.1 and 0.2 J/m². The second was calculated to wet fully, so its value is just twice silver's surface energy. The other structures are unchecked, as are films of Sb, Bi and compounds.", "properties": {"work of adhesion": {"bar": "missed, with an error in a change of 1.30 J/m² where at most 0.45 was allowed, on 4 independent changes where 8 were needed", "least_change_taken_as_resolved": "1.5 J/m²"}}}, "known_limit": "The work to part is the strained film's, while the metal's surface energy is the unstrained one. The contact angle, the cap on the work of adhesion and any interface energy therefore mix the two, and may be biased where the strain changes the film's area by over 5%, as it does in this cell. The size of that bias wasn't calculated.", "warnings": ["This face's ending names its highest atoms, or an ionic crystal's highest cation, which needn't make up its whole outer plane."], "work_of_adhesion_J_per_m2": 0.92, "work_to_part_J_per_m2": 1.25, "work_to_part_before_sides_relax_J_per_m2": 1.52, "work_to_part_by_PET_MAD_J_per_m2": 0.74, "given_back_as_sides_relax_J_per_m2": {"film": 0.16, "ceramic": 0.11}, "contact_angle_degrees": 0, "metal_surface_energy_J_per_m2": 0.46, "ceramic_surface_energy_mean_of_both_faces_J_per_m2": 3.96, "first_layer_above_highest_ceramic_atom_angstrom": 2.56, "first_layer_to_nearest_ceramic_atom": {"Cd–Ta": {"least_angstrom": 3.05, "mean_angstrom": 3.26, "film_atoms": 13, "film_atoms_near_the_least": 11, "near_means_within_angstrom": 0.35}, "Cd–N": {"least_angstrom": 2.36, "mean_angstrom": 2.75, "film_atoms": 13, "film_atoms_near_the_least": 9, "near_means_within_angstrom": 0.35}}, "in_the_top_angstrom_of_a_cell_of_the_bare_face": "1 Ta and 3 N", "area_angstrom2": 93.3, "film_principal_strains": [-0.0305, -0.0305], "angle_as_laid_between_film_shortest_in_plane_bond_and_face_shortest_repeat_degrees": 13.9, "k_mesh": [3, 3, 1], "crystals": ["TaN is indexed in P-62m, with a = 5.189 Å, c = 2.904 Å, as DFT relaxed it. It started from the Crystallography Open Database's entry 2106407, which PET-MAD relaxed first."], "structure_relaxed_by_PET_MAD": {"cell_angstrom": [[10.378, 0.0, 0.0], [5.189, 8.988, 0.0], [0.0, 0.0, 29.797]], "elements": ["Ta", "Ta", "Ta", "Ta", "N", "N", "N", "N", "N", "N", "N", "N", "N", "N", "N", "N", "Ta", "Ta", "Ta", "Ta", "Ta", "Ta", "Ta", "Ta", "Ta", "Ta", "Ta", "Ta", "N", "N", "N", "N", "N", "N", "N", "N", "N", "N", "N", "N", "Ta", "Ta", "Ta", "Ta", "Ta", "Ta", "Ta", "Ta", "Ta", "Ta", "Ta", "Ta", "N", "N", "N", "N", "N", "N", "N", "N", "N", "N", "N", "N", "Ta", "Ta", "Ta", "Ta", "Ta", "Ta", "Ta", "Ta", "Cd", "Cd", "Cd", "Cd", "Cd", "Cd", "Cd", "Cd", "Cd", "Cd", "Cd", "Cd", "Cd", "Cd", "Cd", "Cd", "Cd", "Cd", "Cd", "Cd", "Cd", "Cd", "Cd", "Cd", "Cd", "Cd", "Cd", "Cd", "Cd", "Cd", "Cd", "Cd", "Cd", "Cd", "Cd", "Cd", "Cd", "Cd", "Cd", "Cd", "Cd", "Cd", "Cd", "Cd", "Cd", "Cd", "Cd", "Cd", "Cd", "Cd", "Cd", "Cd"], "positions_angstrom": [[10.379, -0.021, 12.827], [12.96, 4.519, 12.786], [5.158, -0.02, 12.744], [7.806, 4.492, 12.762], [1.911, 0.011, 12.586], [4.508, 4.485, 12.608], [7.084, 0.02, 12.591], [9.75, 4.461, 12.636], [6.79, 6.131, 12.616], [4.238, 1.681, 12.607], [11.98, 6.193, 12.632], [9.444, 1.625, 12.559], [14.571, 7.321, 12.617], [12.035, 2.817, 12.611], [9.402, 7.295, 12.596], [6.826, 2.851, 12.576], [5.172, 5.99, 11.338], [2.607, 1.493, 11.319], [10.369, 5.983, 11.336], [7.786, 1.505, 11.336], [7.774, 7.481, 11.359], [5.191, 3.006, 11.314], [12.955, 7.495, 11.336], [10.389, 2.985, 11.33], [0.002, -0.003, 9.756], [2.591, 4.498, 9.771], [5.184, -0.005, 9.759], [7.786, 4.499, 9.769], [2.017, -0.002, 9.818], [4.608, 4.498, 9.817], [7.203, 0.006, 9.817], [9.806, 4.49, 9.82], [6.767, 6.242, 9.822], [4.187, 1.745, 9.811], [11.958, 6.244, 9.821], [9.375, 1.739, 9.812], [4.173, 7.247, 9.823], [1.59, 2.746, 9.818], [9.361, 7.234, 9.816], [6.778, 2.753, 9.811], [5.189, 5.992, 8.369], [2.594, 1.498, 8.369], [10.378, 5.992, 8.369], [7.784, 1.498, 8.369], [7.784, 7.49, 8.369], [5.189, 2.996, 8.369], [12.972, 7.49, 8.369], [10.378, 2.996, 8.369], [10.378, 0.001, 6.877], [12.972, 4.494, 6.877], [5.189, 0.001, 6.877], [7.783, 4.494, 6.877], [2.028, 0.001, 6.921], [4.623, 4.495, 6.921], [7.217, 0.001, 6.921], [9.812, 4.495, 6.921], [6.769, 6.251, 6.923], [4.174, 1.757, 6.923], [11.958, 6.251, 6.923], [9.364, 1.757, 6.923], [14.552, 7.231, 6.92], [11.958, 2.737, 6.92], [9.363, 7.231, 6.92], [6.768, 2.737, 6.92], [5.19, 5.993, 5.5], [2.595, 1.499, 5.5], [10.378, 5.993, 5.5], [7.784, 1.499, 5.5], [7.781, 7.49, 5.5], [5.187, 2.997, 5.5], [12.97, 7.49, 5.5], [10.376, 2.997, 5.5], [9.66, 1.278, 15.616], [12.441, 1.87, 14.841], [13.286, 4.6, 15.846], [14.147, 7.379, 15.221], [15.286, 2.654, 14.737], [16.15, 5.445, 14.979], [16.924, 8.182, 15.818], [17.947, 3.283, 15.806], [18.956, 6.106, 15.889], [19.716, 8.955, 15.868], [20.73, 4.01, 14.973], [21.676, 6.693, 14.978], [17.334, 0.517, 15.177], [15.288, 8.584, 18.555], [12.915, 0.31, 18.708], [13.73, 3.019, 18.326], [14.506, 5.827, 18.5], [15.749, 0.965, 18.496], [16.504, 3.741, 18.514], [17.3, 6.514, 18.626], [18.512, 1.64, 18.687], [19.315, 4.427, 18.531], [20.149, 7.207, 18.702], [10.932, 2.369, 18.174], [11.725, 5.124, 18.633], [22.89, 7.876, 17.887], [9.719, 1.211, 21.512], [12.513, 1.903, 21.512], [13.311, 4.668, 21.512], [14.11, 7.434, 21.512], [15.307, 2.594, 21.512], [16.106, 5.36, 21.512], [16.904, 8.125, 21.512], [18.101, 3.286, 21.512], [18.9, 6.051, 21.512], [19.698, 8.816, 21.512], [20.895, 3.977, 21.512], [21.694, 6.742, 21.512], [17.303, 0.52, 21.512], [15.307, 8.586, 24.297], [12.912, 0.29, 24.297], [13.711, 3.055, 24.297], [14.509, 5.82, 24.297], [15.706, 0.981, 24.297], [16.505, 3.746, 24.297], [17.303, 6.512, 24.297], [18.5, 1.672, 24.297], [19.299, 4.438, 24.297], [20.097, 7.203, 24.297], [10.916, 2.364, 24.297], [11.715, 5.129, 24.297], [22.891, 7.895, 24.297]]}, "structure_relaxed_by_DFT": {"cell_angstrom": [[10.378, 0.0, 0.0], [5.189, 8.988, 0.0], [0.0, 0.0, 29.797]], "elements": ["Ta", "Ta", "Ta", "Ta", "N", "N", "N", "N", "N", "N", "N", "N", "N", "N", "N", "N", "Ta", "Ta", "Ta", "Ta", "Ta", "Ta", "Ta", "Ta", "Ta", "Ta", "Ta", "Ta", "N", "N", "N", "N", "N", "N", "N", "N", "N", "N", "N", "N", "Ta", "Ta", "Ta", "Ta", "Ta", "Ta", "Ta", "Ta", "Ta", "Ta", "Ta", "Ta", "N", "N", "N", "N", "N", "N", "N", "N", "N", "N", "N", "N", "Ta", "Ta", "Ta", "Ta", "Ta", "Ta", "Ta", "Ta", "Cd", "Cd", "Cd", "Cd", "Cd", "Cd", "Cd", "Cd", "Cd", "Cd", "Cd", "Cd", "Cd", "Cd", "Cd", "Cd", "Cd", "Cd", "Cd", "Cd", "Cd", "Cd", "Cd", "Cd", "Cd", "Cd", "Cd", "Cd", "Cd", "Cd", "Cd", "Cd", "Cd", "Cd", "Cd", "Cd", "Cd", "Cd", "Cd", "Cd", "Cd", "Cd", "Cd", "Cd", "Cd", "Cd", "Cd", "Cd", "Cd", "Cd", "Cd", "Cd"], "positions_angstrom": [[10.37, -0.01, 12.549], [12.966, 4.515, 12.583], [5.166, -0.017, 12.565], [7.798, 4.474, 12.576], [1.937, -0.016, 12.597], [4.538, 4.48, 12.594], [7.123, 0.014, 12.602], [9.765, 4.477, 12.608], [6.792, 6.146, 12.607], [4.212, 1.692, 12.585], [11.973, 6.218, 12.612], [9.415, 1.683, 12.592], [14.565, 7.29, 12.604], [12.015, 2.798, 12.606], [9.395, 7.285, 12.576], [6.801, 2.805, 12.582], [5.172, 5.982, 11.347], [2.593, 1.484, 11.341], [10.371, 5.989, 11.342], [7.785, 1.504, 11.348], [7.776, 7.473, 11.364], [5.19, 2.997, 11.318], [12.964, 7.498, 11.342], [10.386, 2.982, 11.339], [-0.001, -0.003, 9.742], [2.59, 4.497, 9.763], [5.184, -0.005, 9.749], [7.788, 4.493, 9.761], [2.027, -0.007, 9.809], [4.616, 4.493, 9.806], [7.215, 0.004, 9.809], [9.818, 4.49, 9.811], [6.764, 6.245, 9.816], [4.175, 1.752, 9.806], [11.952, 6.255, 9.81], [9.365, 1.756, 9.804], [4.171, 7.228, 9.809], [1.585, 2.733, 9.812], [9.358, 7.227, 9.806], [6.77, 2.739, 9.803], [5.189, 5.992, 8.369], [2.594, 1.498, 8.369], [10.378, 5.992, 8.369], [7.784, 1.498, 8.369], [7.784, 7.49, 8.369], [5.189, 2.996, 8.369], [12.972, 7.49, 8.369], [10.378, 2.996, 8.369], [10.378, 0.001, 6.877], [12.972, 4.494, 6.877], [5.189, 0.001, 6.877], [7.783, 4.494, 6.877], [2.028, 0.001, 6.921], [4.623, 4.495, 6.921], [7.217, 0.001, 6.921], [9.812, 4.495, 6.921], [6.769, 6.251, 6.923], [4.174, 1.757, 6.923], [11.958, 6.251, 6.923], [9.364, 1.757, 6.923], [14.552, 7.231, 6.92], [11.958, 2.737, 6.92], [9.363, 7.231, 6.92], [6.768, 2.737, 6.92], [5.19, 5.993, 5.5], [2.595, 1.499, 5.5], [10.378, 5.993, 5.5], [7.784, 1.499, 5.5], [7.781, 7.49, 5.5], [5.187, 2.997, 5.5], [12.97, 7.49, 5.5], [10.376, 2.997, 5.5], [9.707, 1.402, 15.171], [12.525, 2.163, 14.857], [13.473, 4.79, 15.718], [14.268, 7.496, 15.023], [15.377, 2.777, 14.596], [16.309, 5.578, 14.903], [17.111, 8.381, 15.199], [18.008, 3.344, 15.646], [19.033, 6.271, 15.709], [19.814, 9.095, 15.682], [20.723, 4.148, 14.869], [21.782, 6.754, 14.855], [17.397, 0.577, 14.986], [15.32, 8.652, 18.17], [12.915, 0.371, 18.383], [13.735, 3.08, 18.177], [14.526, 5.908, 18.431], [15.77, 1.021, 18.36], [16.498, 3.805, 18.225], [17.319, 6.586, 18.3], [18.534, 1.683, 18.363], [19.325, 4.479, 18.357], [20.169, 7.263, 18.458], [10.934, 2.445, 17.781], [11.733, 5.176, 18.371], [22.913, 7.906, 17.632], [9.74, 1.239, 21.226], [12.534, 1.93, 21.226], [13.333, 4.696, 21.226], [14.131, 7.461, 21.226], [15.329, 2.622, 21.226], [16.127, 5.387, 21.226], [16.925, 8.153, 21.226], [18.123, 3.313, 21.226], [18.921, 6.078, 21.226], [19.719, 8.844, 21.226], [20.917, 4.004, 21.226], [21.715, 6.77, 21.226], [17.324, 0.548, 21.226], [15.329, 8.614, 24.012], [12.934, 0.317, 24.012], [13.732, 3.083, 24.012], [14.53, 5.848, 24.012], [15.728, 1.009, 24.012], [16.526, 3.774, 24.012], [17.324, 6.54, 24.012], [18.522, 1.7, 24.012], [19.32, 4.465, 24.012], [20.118, 7.231, 24.012], [10.938, 2.391, 24.012], [11.736, 5.157, 24.012], [22.912, 7.922, 24.012]]}, "work_of_adhesion_is_capped": "The calculated work to part is larger than the metal's own work of cohesion, so the work of adhesion is the latter. The work to part is the interface's, and a margin of under about 0.1 J/m² doesn't settle which would break first.", "run_times": ["search of a film's placings with PET-MAD (124 atoms): 107 s on 16 vCPUs (AMD EPYC).", "r²SCAN+rVV10 relaxation of a slab, 5 runs (52 to 124 atoms): 100 to 2,097 s each on 16 vCPUs (AMD EPYC, Intel Xeon)."]}